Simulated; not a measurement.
{"formula": "Ba3Au2Al3", "space_group": "Cmcm", "property": "electric field gradients and quadrupole couplings", "method": {"name": "r²SCAN", "program": "dft", "known_error": "These runs use's own PAW data, which differ from the ground state's."}, "notes": ["The gradients are for atoms at rest. Vzz is the tensor's principal value of largest size. A coupling is the size of eQVzz/h, for the isotope's tabulated quadrupole moment Q (Stone, IAEA, INDC(NDS)-0833, 2021). A site's number counts its element's sites in the structure's order.", "Spin–orbit coupling is left out, which can move the gradients at and beside Au. In our tests it moved some heavy elements' by next to nothing, and Bi's in Bi₂Se₃ by over half."], "structure": {"cell": {"a": 4.525, "b": 12.395, "c": 16.929}, "sites": [["Ba", "4c", 0, 0.1483, 0.25], ["Ba", "8f", 0, 0.4584, 0.1047], ["Au", "8f", 0, 0.2538, 0.6119], ["Al", "4c", 0, 0.8472, 0.25], ["Al", "8f", 0, 0.1923, 0.035]], "relaxed_in": "r²SCAN", "starting_structure": "a calculated one from the Alexandria database"}, "values": {"sites": {"Ba1": {"Vzz_1e21_V_per_m2": 4.82, "asymmetry": 0.76, "isotope": "137Ba", "quadrupole_coupling_size_MHz": 27.5, "highest_NQR_line_MHz": 15.0}, "Ba2": {"Vzz_1e21_V_per_m2": 11.0, "asymmetry": 0.46, "isotope": "137Ba", "quadrupole_coupling_size_MHz": 62.9, "highest_NQR_line_MHz": 32.5}, "Au": {"Vzz_1e21_V_per_m2": 25.0, "asymmetry": 0.54, "Vzz_axis": "at 65° to its shortest bond (to Al)", "isotope": "197Au", "quadrupole_coupling_size_MHz": 331, "highest_NQR_line_MHz": 173}, "Al1": {"Vzz_1e21_V_per_m2": 2.81, "asymmetry": 0.04, "isotope": "27Al", "quadrupole_coupling_size_MHz": 9.98, "highest_NQR_line_MHz": 2.99}, "Al2": {"Vzz_1e21_V_per_m2": 1.72, "asymmetry": 0.13, "isotope": "27Al", "quadrupole_coupling_size_MHz": 6.1, "highest_NQR_line_MHz": 1.82}}}, "ground_state": {"method": "r²SCAN", "program": "dft", "energy_above_hull_meV_per_atom": 93, "magnetic_order": "none"}, "notes_on_the_results": {"notes": ["By Löwdin's projections in the DFT code, Au's d orbitals hold 9.59 electrons, and dxy + dx²−y² − (dxz + dyz)/2 − dz² is −0.05, with z along the axis of Vzz. These counts move charge from anions to cations, so they compare only between sites with like neighbours, and to about 0.03 electron. A positive imbalance makes Vzz more positive, but uneven p orbitals, which aren't counted, often outweigh it.", "The gradient at Au is less sure than the known error says. Those of linear gold(I) were 11 to 38% too small, and those of square-planar gold(III) up to 1.9 mm/s off, most of all where the measured one is near zero.", "At Ba1, Ba2, Al1 and Al2, a coarser mesh of k-points may change the gradient by up to a quarter, or by 0.04 × 10²¹ V/m² where it is small."]}, "run_times": {"this_property": ["r²SCAN single point with electric field gradients (16 atoms, 480 k-points): 1.7 min on 4 vCPUs (Intel Xeon).", "r²SCAN single point with electric field gradients on a coarser k-mesh as a check (16 atoms, 192 k-points): 90 s on 4 vCPUs (Intel Xeon).", "r²SCAN single point (16 atoms, 192 k-points): 26 s on 16 vCPUs (Intel Xeon).", "Together these used 20 vCPU-minutes."]}}